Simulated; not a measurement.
{"formula": "K2NbCl6", "space_group": "P4/mnc", "property": "band gap and magnetic moments under pressure", "method": {"name": "r²SCAN+rVV10, from cells of slightly less and more volume with the shape and atoms relaxed, at 0 K", "program": "dft", "known_error": "In our tests of r²SCAN on nine mostly stiff crystals without moments, the gap's dE/d ln V was on average 1.0 eV from the measured one and its dE/dP 7 meV per GPa, though a soft crystal's error per GPa can be many times that, and those tests say nothing of a magnet's slopes."}, "notes": ["The remaining notes are on the crystal's structure and ground state.", "Without a U, the gap in r²SCAN+rVV10 of a compound with moments on an open d shell can be several times too narrow.", "r²SCAN+rVV10 can choose the wrong magnetic order, or give one to a crystal that really has none."], "caution": "Some of these results are doubtful; see the notes after them.", "values": {"gap_slope_with_pressure_meV_per_GPa": -28.3, "gap_slope_with_log_volume_eV": 0.53, "least_direct_gap_slope_with_log_volume_eV": 0.53, "log_moment_slope_with_log_volume": 0.02, "hydrostatic_bulk_modulus_GPa": 18.7}, "structure": {"cell": {"a": 6.758, "c": 10.37}, "sites": [["K", "4d", 0, 0.5, 0.25], ["Nb", "2a", 0, 0, 0], ["Cl", "4e", 0, 0, 0.2363], ["Cl", "8h", 0.1974, 0.2962, 0]], "relaxed_in": "r²SCAN+rVV10", "starting_structure": "a calculated one from the Materials Project"}, "ground_state": {"method": "r²SCAN+rVV10", "program": "dft", "energy_above_hull_meV_per_atom": 0, "band_gap_eV": 0.25, "magnetic_order": "ferromagnetic", "kind_of_order_is_decided_in_this_method": false}, "notes_on_the_results": {"notes": ["With 1% less and more volume (steps of 0.01 in ln V), and the shape and atoms relaxed, in the same magnetic order, the pressure changes by +0.19 and −0.18 GPa, which is a bulk modulus of 18.7 GPa. Each 1% of volume changes a by 0.33% and c by 0.35%.", "The r²SCAN+rVV10 gap changes by −4 meV when squeezed and by +7 meV when stretched, so dE/d ln V is 0.53 eV and dE/dP is −28.3 meV per GPa.", "The gap stays direct, so the least direct gap has nearly the same slope.", "The integral of the spin density's size, which is 0.13 μB per atom, changes by −0.02% when squeezed and by +0.03% when stretched, so d ln m/d ln V is 0.02. The net moment doesn't change.", "Its elastic constants didn't settle whether the structure is mechanically stable, and these results are for it with its symmetry kept.", "A slope of under 1 eV in the volume is within the method's error, so even its sign is unsure.", "The remaining notes are on the crystal's structure and ground state.", "The magnetic order is undecided, since the lowest states are too close to rank with confidence.", "A distortion to a lower symmetry strains the crystal by up to 0.5% and shifts atoms by up to 0.01 Å, which is averaged out in the structure that is given."]}, "run_times": {"this_property": ["r²SCAN+rVV10 relaxation in a fixed cell, 8 runs (18 atoms, 90 k-points, spin-polarised): from 27 s (2 steps) to 67 s (3 steps) on 16 vCPUs (AMD EPYC), summing to 5.7 min.", "r²SCAN+rVV10 single point with band energies, 2 runs (18 atoms, 90 k-points, bands at 72 k-points, spin-polarised): 47 to 51 s each on 16 vCPUs (AMD EPYC).", "Together these used 1.9 vCPU-hours."]}}